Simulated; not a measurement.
{"material": "Al0.83Sc0.17N with Y on 12.5% of the cation sites, stress-free", "wanted": "its permittivity, stiffness and piezoelectric constants", "series": ["Wurtzites with 6 Y on cation sites, in a cell of 48 formula units, stress-free: the host changes", "Al0.83Sc0.17N with 6 X on cation sites, in a cell of 48 formula units, stress-free: the element X changes", "Al0.83Sc0.17N with n Y on cation sites, in a cell of 48 formula units, stress-free: the number n changes"], "method": "Plane-wave PAW DFT in our DFT code, at 0 K, in a neutral periodic cell of 48 formula units, Al34Sc8Y6N48, with a smooth cutoff centred at 570 eV (510 in HSE06). Structures were searched with the learned potential PET-MAD, and relaxed on the forces of r²SCAN+rVV10. The cations are in one fixed quasi-random arrangement. The cell's a and c are relaxed, and it keeps its hexagonal shape. Values in r²SCAN, PBEsol, LDA and HSE06 are each relaxed again in that functional, on its own lattice. Gaps are between the last filled and the first empty level on four k-points that include Γ, after a search for lower electronic states. Optical permittivities and Born charges are by perturbation theory, on k-points that our DFT code refines. The ions' harmonic response, the stiffness and the Berry phases are by finite differences on the k-point (¼, ¼, ¼), and in HSE06 on those four points.", "definitions": "Permittivities are relative and at fixed strain, stiffnesses are at fixed field, and piezoelectric constants are the proper ones. All are those of one domain, with no part from moving walls, hopping defects or a change of phase. Axis 3 is c, from a cation to the anion that it bonds along c, and the tensors are averaged about it. d33f = e33/C33 and e31f = e31 − e33·C13/C33 are a clamped film's, kt² = e33²/(e33² + ε₀·ε33·C33), and the sound speed is the longitudinal one at open circuit. The effective polar frequency is that at which one vibration with all the Born charges' strength would give the ions' part of the permittivity. The shifts are means along axis 3, for a field or a strain along it, and linearity is tested only there. Coordinations are Hoppe's effective ones.", "known_errors": ["Mean errors of r²SCAN+rVV10 against measurements at room temperature, with marks that were set beforehand: undoped wurtzites' stiffness, 5% on 15 values (mark 10%); undoped wurtzites' piezoelectric constants, 17% on 6 values (mark 20%); undoped wurtzites' static permittivity, 8% on 5 values (mark 15%); AlScN's stiffness, 5% on 14 values (mark 10%) and 8% on 6 changes with doping (mark 50%); AlScN's piezoelectric constants e, 10% on 11 values (mark 20%) and 22% on 2 changes with doping (mark 50%); AlScN's piezoelectric constants d, 13% on 7 values (mark 30%); d33 in wurtzite alloys other than AlScN, 57% on 4 values (mark 30%), which misses; their gain in d33, 37% on 6 changes with doping (mark 50%); AlN alloys' coupling, 36% on 7 values (mark 30%) and 65% on 2 changes with doping (mark 50%), which misses; AlN alloys' sound speed, 6% on 5 values (mark 7%) and 20% on 3 changes with doping (mark 50%); AlN alloys' static permittivity, 19% on 8 values (mark 20%); wurtzites' optical permittivity, 12% on 11 values (mark 10%) and 37% on 5 changes with doping (mark 50%), which misses.", "For AlN and its alloys alone, the sizes were off by these amounts: static permittivity −35 to +15% (9 values); constants e −13 to +24% (14 values); constants d −22 to +28% (9 values); coupling −4 to +94% (7 values); stiffness −16 to +14% (19 values); optical permittivity −6 to −3% (3 values).", "Most alloys' measured values are films' or resonators', and laboratories differ by up to about half, so that error may not all be the method's. Strained films, GaN's piezoelectric constants and hosts other than AlN, GaN and ZnO weren't checked against measurements.", "Against denser k-meshes, in three alloys, the semilocal permittivities, stiffnesses and e33 moved by 0.2% at most, and the shears' e by under 2%.", "In 8 polar cells VASP, along our DFT code's patterns of shifts, differed on average by 12.6% in the ions' part of ε33, 1.2% in e33 and 0.3% in C33.", "In 12 nitride alloys, the standard deviation between two or three quasi-random arrangements was 0 to 8% in e33, 1 to 12% in d33f and 0 to 5% in ε33."], "phases": {"wurtzite": {"static_permittivity_33": {"r²SCAN+rVV10": 12.8, "r²SCAN": 12.81, "PBEsol": 13.69, "LDA": 13.44, "HSE06": 12.68}, "static_permittivity_11": {"r²SCAN+rVV10": 9.6, "r²SCAN": 9.64, "PBEsol": 10.14, "LDA": 9.95, "HSE06": 9.41}, "optical_permittivity_33": {"r²SCAN+rVV10": 5.16, "r²SCAN": 5.14, "PBEsol": 5.66, "LDA": 5.59, "HSE06": 4.93}, "optical_permittivity_11": {"r²SCAN+rVV10": 4.96, "r²SCAN": 4.93, "PBEsol": 5.4, "LDA": 5.35, "HSE06": 4.73}, "e33_C_per_m2": {"r²SCAN+rVV10": 2.27, "r²SCAN": 2.19, "PBEsol": 2.41, "LDA": 2.52, "HSE06": 2.29}, "e31_C_per_m2": {"r²SCAN+rVV10": -0.74, "r²SCAN": -0.71, "PBEsol": -0.77, "LDA": -0.8, "HSE06": -0.73}, "e15_C_per_m2": {"r²SCAN+rVV10": -0.31, "r²SCAN": -0.3, "PBEsol": -0.32, "LDA": -0.33, "HSE06": -0.3}, "d33_pm_per_V": {"r²SCAN+rVV10": 17.2, "r²SCAN": 16.2, "PBEsol": 21.4, "LDA": 22.3, "HSE06": 17.6}, "d31_pm_per_V": {"r²SCAN+rVV10": -6.7, "r²SCAN": -6.3, "PBEsol": -8.2, "LDA": -8.5, "HSE06": -6.7}, "d15_pm_per_V": {"r²SCAN+rVV10": -3.3, "r²SCAN": -3.1, "PBEsol": -3.5, "LDA": -3.6, "HSE06": -3.0}, "d33f_pm_per_V": {"r²SCAN+rVV10": 9.88, "r²SCAN": 9.46, "PBEsol": 11.58, "LDA": 11.77, "HSE06": 10.07}, "e31f_C_per_m2": {"r²SCAN+rVV10": -2.0, "r²SCAN": -1.89, "PBEsol": -2.21, "LDA": -2.36, "HSE06": -2.01}, "thickness_coupling_kt2_percent": {"r²SCAN+rVV10": 16.5, "r²SCAN": 15.5, "PBEsol": 18.7, "LDA": 20.0, "HSE06": 17.1}, "C33_GPa": {"r²SCAN+rVV10": 230, "r²SCAN": 232, "PBEsol": 208, "LDA": 214, "HSE06": 228}, "C11_GPa": {"r²SCAN+rVV10": 291, "r²SCAN": 290, "PBEsol": 276, "LDA": 288, "HSE06": 294}, "C12_GPa": {"r²SCAN+rVV10": 148, "r²SCAN": 144, "PBEsol": 144, "LDA": 154, "HSE06": 146}, "C13_GPa": {"r²SCAN+rVV10": 127, "r²SCAN": 124, "PBEsol": 125, "LDA": 132, "HSE06": 127}, "C44_GPa": {"r²SCAN+rVV10": 96, "r²SCAN": 96, "PBEsol": 90, "LDA": 93, "HSE06": 98}, "sound_speed_along_c_km_per_s": {"r²SCAN+rVV10": 8.68, "r²SCAN": 8.68, "PBEsol": 8.36, "LDA": 8.45, "HSE06": 8.66}, "gap_eV": {"r²SCAN+rVV10": 3.68, "r²SCAN": 3.7, "PBEsol": 3.18, "LDA": 3.23, "HSE06": 4.5}, "lattice_constants_A": {"r²SCAN+rVV10": [3.279, 5.045], "r²SCAN": [3.282, 5.06], "PBEsol": [3.284, 5.032], "LDA": [3.26, 4.983], "HSE06": [3.281, 5.041]}, "what_explains_them_in_r²SCAN+rVV10": {"c_over_a": 1.539, "mean_u": 0.3936, "least_and_most_buckling_of_a_column_A": [0.3, 0.65], "volume_per_cation_site_A3": 23.49, "density_g_per_cm3": 3.657, "by_element": {"Al": {"coordination": 3.9, "bond_A": 1.911, "bader_charge_e": 2.49, "born_charge_11_33_e": [2.61, 2.74], "shift_against_N_pm_per_MV_per_cm": 0.28, "shift_against_N_pm_per_percent_of_strain": 0.96}, "Y": {"coordination": 4.1, "bond_A": 2.209, "bader_charge_e": 1.96, "born_charge_11_33_e": [3.11, 3.38], "shift_against_N_pm_per_MV_per_cm": 0.42, "shift_against_N_pm_per_percent_of_strain": 2.21}, "Sc": {"coordination": 3.9, "bond_A": 2.08, "bader_charge_e": 1.88, "born_charge_11_33_e": [3.04, 3.29], "shift_against_N_pm_per_MV_per_cm": 0.48, "shift_against_N_pm_per_percent_of_strain": 2.45}, "N": {"coordination": 3.7, "bond_A": 1.946, "bader_charge_e": -2.32, "born_charge_11_33_e": [-2.75, -2.91]}}, "largest_shear_stress_that_the_held_shape_leaves_GPa": 0.5, "effective_polar_frequency_11_33_per_cm": [589, 487], "ions'_part_of_the_permittivity_33": {"linear": 7.63, "between fields of ±1 MV/cm": 7.62}, "with_the_ions_clamped": {"e33_C_per_m2": -0.5, "C33_GPa": 371}, "ions'_part_of_e33_C_per_m2": {"linear": 2.77, "between strains of ±0.5%": 2.78}}}}, "changes": {"from": "AlN with Sc on 16.7% of the cation sites, stress-free", "the wurtzite phase's static permittivity along c": {"r²SCAN+rVV10": 1.88, "r²SCAN": 1.87, "PBEsol": 2.03, "LDA": 2.03, "HSE06": 1.82, "methods_agree_on_the_sign": "yes"}, "the wurtzite phase's e33, in C/m²": {"r²SCAN+rVV10": 0.28, "r²SCAN": 0.27, "PBEsol": 0.33, "LDA": 0.34, "HSE06": 0.28, "methods_agree_on_the_sign": "yes"}, "the wurtzite phase's d33 with its plane clamped, in pm/V": {"r²SCAN+rVV10": 2.9, "r²SCAN": 2.75, "PBEsol": 3.59, "LDA": 3.67, "HSE06": 2.96, "methods_agree_on_the_sign": "yes"}, "the wurtzite phase's thickness coupling kt², in %": {"r²SCAN+rVV10": 3.9, "r²SCAN": 3.7, "PBEsol": 4.9, "LDA": 5.1, "HSE06": 4.2, "methods_agree_on_the_sign": "yes"}, "the wurtzite phase's C33, in GPa": {"r²SCAN+rVV10": -55, "r²SCAN": -55, "PBEsol": -52, "LDA": -55, "HSE06": -55, "methods_agree_on_the_sign": "yes"}}, "r²SCAN+rVV10_structure_of_the_wurtzite_phase": {"cell_A": [[9.837, 0.0, 0.0], [0.0, 11.359, 0.0], [0.0, 0.0, 10.09]], "fractional_positions": {"Al": "0.0053 0.9996 0.0036; 0.1675 0.2422 0.0119; 0.9941 0.1583 0.2475; 0.1675 0.4090 0.2469; 0.9914 0.0016 0.5006; 0.0007 0.1519 0.7571; 0.0061 0.4913 0.0109; 0.1702 0.7583 0.9965; 0.1637 0.9271 0.2506; 0.0066 0.5105 0.5031; 0.1590 0.7603 0.5084; 0.9995 0.6775 0.7637; 0.1633 0.9218 0.7531; 0.3283 0.9975 0.0048; 0.4941 0.2473 0.0001; 0.3430 0.1633 0.2454; 0.5034 0.4031 0.2594; 0.5087 0.2377 0.5010; 0.3340 0.1522 0.7587; 0.3311 0.4941 0.0194; 0.4935 0.7610 0.0001; 0.5053 0.9248 0.2513; 0.5012 0.7554 0.5038; 0.4995 0.9201 0.7514; 0.8392 0.2437 0.0020; 0.6653 0.1641 0.2516; 0.6705 0.0042 0.5027; 0.8299 0.2356 0.5028; 0.6672 0.1590 0.7496; 0.8321 0.7634 0.9979; 0.8298 0.9313 0.2500; 0.6603 0.4984 0.5050; 0.6657 0.6826 0.7613; 0.8381 0.9205 0.7574", "Y": "0.1686 0.2414 0.4865; 0.1732 0.4135 0.7592; 0.0028 0.6730 0.2321; 0.8398 0.4115 0.7293; 0.6624 0.4959 0.9852; 0.8230 0.7523 0.5040", "Sc": "0.3388 0.9899 0.4916; 0.4948 0.4081 0.7328; 0.3340 0.6806 0.2422; 0.3378 0.5112 0.4747; 0.3358 0.6762 0.7439; 0.6644 0.0036 0.9920; 0.8336 0.4039 0.2579; 0.6561 0.6699 0.2386", "N": "0.0004 0.0008 0.1909; 0.1681 0.2401 0.2067; 0.9785 0.1562 0.4328; 0.1557 0.4282 0.4371; 0.9991 0.9954 0.6925; 0.1672 0.2232 0.7073; 0.0034 0.1617 0.9488; 0.1705 0.4108 0.9791; 0.0075 0.4830 0.1947; 0.1774 0.7774 0.1791; 0.0140 0.6670 0.4499; 0.1470 0.9183 0.4395; 0.0096 0.5273 0.6896; 0.1527 0.7637 0.7001; 0.0012 0.6660 0.9607; 0.1661 0.9207 0.9424; 0.3347 0.0018 0.1985; 0.5034 0.2462 0.1904; 0.3613 0.1594 0.4293; 0.5138 0.3997 0.4529; 0.3325 0.9933 0.6996; 0.4988 0.2250 0.6893; 0.3320 0.1603 0.9518; 0.4684 0.4036 0.9397; 0.3391 0.4882 0.2139; 0.4971 0.7725 0.1842; 0.3289 0.6978 0.4553; 0.5235 0.9112 0.4402; 0.3403 0.5096 0.6757; 0.5152 0.7641 0.6918; 0.3330 0.6619 0.9615; 0.4826 0.9168 0.9389; 0.6634 0.0068 0.1969; 0.8312 0.2311 0.1897; 0.6683 0.1645 0.4424; 0.8339 0.4148 0.4754; 0.6684 0.9962 0.7015; 0.8363 0.2182 0.6882; 0.6659 0.1833 0.9374; 0.8585 0.4033 0.9529; 0.6567 0.4883 0.2032; 0.8195 0.7746 0.1896; 0.6368 0.6517 0.4431; 0.8302 0.9359 0.4384; 0.6572 0.5216 0.7045; 0.8342 0.7564 0.7242; 0.6625 0.6917 0.9510; 0.8483 0.9218 0.9438"}}, "run_times": ["one phase's search with PET-MAD, and its r²SCAN+rVV10 relaxations in our DFT code (96 atoms): 195 s on 4 vCPUs (AMD EPYC).", "one phase's search with PET-MAD, and its r²SCAN+rVV10 relaxations in our DFT code (96 atoms): 206 s on 8 vCPUs (AMD EPYC).", "r²SCAN+rVV10 relaxations and responses to fields and strains, for 1 phase, in our DFT code (96 atoms): 689 s on 16 vCPUs (AMD EPYC).", "the phases relaxed again in r²SCAN, in our DFT code, with steps from PET-MAD (96 atoms): 41 s on 4 vCPUs (AMD EPYC).", "r²SCAN relaxations and responses to fields and strains, for 1 phase, in our DFT code (96 atoms): 375 s on 16 vCPUs (AMD EPYC).", "the phases relaxed again in PBEsol, in our DFT code, with steps from PET-MAD (96 atoms): 36 s on 4 vCPUs (AMD EPYC).", "PBEsol relaxations and responses to fields and strains, for 1 phase, in our DFT code (96 atoms): 419 s on 8 vCPUs (AMD EPYC).", "the phases relaxed again in LDA, in our DFT code, with steps from PET-MAD (96 atoms): 46 s on 4 vCPUs (AMD EPYC).", "LDA relaxations and responses to fields and strains, for 1 phase, in our DFT code (96 atoms): 192 s on 16 vCPUs (AMD EPYC).", "HSE06 relaxations and responses to fields and strains, for 1 phase, in our DFT code (96 atoms): 142 s on one H100."]}